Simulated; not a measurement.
{"material": "amorphous SiO₂/largely crystalline HfO₂ with an oxide layer of 50% Na and 50% Nb", "family": "dipole layers between amorphous silica and largely crystalline hafnia", "design": {"dopant": "Na", "codopant": "Nb", "share": 50}, "added_cations_1e14_per_cm2": {"Na": 3.63, "Nb": 3.63}, "method": "Learned potentials made this structure. NEP89 quenched the two films, and PET-MAD relaxed them, and then, with every mass set to 25 u, melted the middle of the stack at 5000 K, held it at 3200 K for 4.5 ps, cooled it to 1400 K in 9 ps and then to 100 K, and relaxed it. r²SCAN at 500 eV (PAW, Γ point, dipole correction) then relaxed it for up to 12 steps, towards 0.12 eV/Å. Atoms tagged 0 stayed where the potentials put them, and those tagged 2 moved as one body. The undoped stacks' and crystalline oxides' values were calculated beforehand in the DFT code, with the same PAW files. A threshold shift is the vacuum step of a blank, which is the same stack with a layer of HfO₂, less this stack's.", "check_against_measurements": "This method missed its check: for six elements, differences between mean shifts were 0.32 V off, where 0.25 was allowed and predicting no change gives 0.44. That supports a large change's direction, and not its size. The other quantities are unchecked. No measured shift was compared for Na. No measured shift was compared for Nb.", "limits": "There is no silicon channel, gate metal or fixed charge, and the layer was put at the interface by hand. The potentials have no explicit long-range electrostatics. PET-MAD's energies favour large dipoles more than r²SCAN's do, so it probably exaggerates differences between layers. The slab's free faces can set its gap. The melt's height is fixed by an assumed volume for each oxide, which the added thickness mostly repeats.", "note": "This is one small glass. Its step scatters from glass to glass by 0.6 to 1.2 V, depending on the layer, so only the mean of many is a prediction. A state's shares are as the DFT code divides it among the atoms, and another division would give other shares.", "zero_of_the_shifts": "The blank only adds HfO₂ to HfO₂, which should shift nothing, yet its vacuum step lies 0.26 ± 0.05 V from that of the stack with no layer, for an unknown cause. So the zero of these shifts is unsure by about that much, and those from the blank were mostly more negative than the measured ones.", "threshold_shift_of_all_cells_V": {"mean": -1.181, "standard_error": 0.086, "cells": 126, "mean_from_the_stack_with_no_layer": -0.92}, "r2SCAN": {"vacuum_step_hafnia_less_silica_eV": -1.093, "slab_gap_eV": 3.871, "highest_filled_state_shares": {"Si": 0.0, "O": 0.96, "Hf": 0.04, "Nb": 0.0, "Na": 0.0}, "lowest_empty_state_shares": {"Si": 0.0, "O": 0.34, "Hf": 0.09, "Nb": 0.57, "Na": 0.01}, "threshold_shift_V": -0.76, "largest_force_left_eV_per_angstrom": 0.115, "dopants": {"Na": {"effective_coordination_number": 4.72, "oxygen_bond_angstrom": 2.438, "share_of_its_oxygens_on_Si": 0.3, "share_of_its_oxygens_on_Hf": 0.7}, "Nb": {"effective_coordination_number": 4.05, "oxygen_bond_angstrom": 1.882, "share_of_its_oxygens_on_Si": 0.28, "share_of_its_oxygens_on_Hf": 0.67}}, "Si_O_Si_bridges": 44, "oxygens_on_one_Si": 8, "O_O_bonds": 0}, "structure_from_the_learned_potentials": {"cell_angstrom": [10.5, 10.5, 29.0], "elements": "Si Si Si O O O O O Si O O O O O O O O O Si O Si O O O Si O O O O O Si O Si O O Si Si O Si Si Si O O O Si O O O Si O O Si O Si Si O O O O O O O O Si O O O Si Si O Si Si Hf O O Hf Hf O Hf O O O O O O Hf O Hf O Hf Hf O O Hf Hf O O O O Hf O O Hf O O O O Hf Hf Hf O Hf O O O O O Hf O O O O O Hf O Hf Hf O Hf O O O Hf O Hf O O O O O Hf O O O O Nb Na O O Na Na Nb Nb O O O O O Na O O O Nb O", "tags": "10100011001001011011010010101011010110001111011001101101000110010101100012212221222112122222121212221112112111221111212111212122111122222121112111111111111111111111", "positions_angstrom": [[5.152, 9.53, 10.641], [5.356, 6.507, 5.916], [5.557, 1.568, 9.214], [4.18, 5.397, 5.755], [1.628, 4.806, 5.683], [1.114, 8.47, 7.85], [4.993, 2.404, 10.438], [5.432, 4.039, 12.495], [8.049, 5.33, 6.128], [6.78, 2.412, 8.581], [9.694, 1.147, 12.828], [6.089, 2.103, 6.064], [2.906, 4.525, 7.979], [3.042, 3.086, 11.882], [0.042, 10.028, 6.051], [8.775, 3.312, 11.674], [3.588, 9.102, 15.978], [6.75, 5.894, 5.322], [3.078, 5.537, 9.257], [5.738, 9.6, 12.176], [1.043, 8.726, 6.258], [5.407, 8.097, 9.89], [2.514, 9.02, 5.698], [9.442, 9.755, 8.384], [0.353, 1.767, 9.566], [4.476, 9.098, 7.602], [3.555, 9.8, 10.581], [7.927, 3.803, 6.636], [1.784, 10.093, 12.467], [8.487, 1.21, 6.833], [9.722, 4.23, 10.741], [1.672, 1.118, 10.23], [0.017, 8.71, 9.008], [10.321, 5.317, 11.791], [3.513, 2.834, 6.042], [0.024, 1.455, 14.17], [8.766, 1.682, 11.645], [0.571, 7.324, 5.597], [4.574, 1.642, 6.415], [4.758, 7.742, 8.436], [4.439, 3.656, 11.258], [9.451, 1.224, 10.245], [5.964, 0.112, 9.763], [2.733, 1.041, 15.98], [0.358, 5.767, 6.036], [0.35, 3.344, 9.966], [0.871, 9.18, 10.278], [5.62, 6.753, 7.498], [9.351, 6.058, 8.562], [1.873, 5.699, 10.343], [8.849, 4.954, 9.61], [4.083, 9.208, 6.021], [4.257, 4.911, 10.215], [1.368, 5.855, 11.882], [9.804, 0.37, 7.255], [9.7, 7.382, 9.406], [4.896, 7.964, 5.297], [0.142, 5.61, 7.657], [4.504, 1.344, 8.02], [7.255, 1.223, 11.904], [1.97, 4.99, 13.117], [0.369, 1.413, 7.96], [4.37, 0.25, 5.597], [2.432, 3.44, 13.351], [9.456, 5.36, 5.301], [1.547, 7.349, 12.414], [3.315, 7.041, 8.602], [2.011, 10.175, 10.884], [6.499, 0.312, 13.026], [8.207, 6.273, 7.448], [3.06, 4.377, 6.356], [7.349, 2.369, 7.044], [4.644, 0.666, 15.824], [9.814, 5.201, 23.647], [6.317, 8.008, 23.702], [8.048, 7.678, 19.528], [1.068, 9.159, 23.271], [9.816, 10.451, 23.648], [8.065, 3.908, 23.276], [9.816, 1.262, 20.085], [1.066, 7.689, 21.881], [1.064, 5.165, 21.689], [2.815, 5.201, 23.643], [0.713, 6.398, 17.652], [6.359, 6.512, 20.044], [2.816, 1.325, 22.173], [9.218, 9.277, 16.524], [8.068, 9.158, 23.276], [6.313, 2.758, 23.703], [6.315, 1.322, 22.178], [1.065, 3.909, 23.271], [8.063, 2.438, 21.889], [6.428, 4.551, 18.121], [2.817, 6.575, 22.173], [7.337, 5.352, 16.388], [4.574, 10.414, 21.69], [6.771, 9.282, 19.482], [2.817, 8.011, 23.698], [4.571, 5.165, 21.691], [4.566, 3.909, 23.273], [1.524, 9.15, 18.181], [0.558, 1.028, 17.676], [4.693, 10.297, 19.572], [8.066, 7.688, 21.887], [4.313, 3.526, 19.054], [8.33, 6.77, 17.811], [8.065, 5.162, 21.693], [1.61, 10.014, 16.398], [0.955, 5.643, 19.418], [8.058, 0.213, 15.989], [4.568, 7.689, 21.885], [9.814, 1.323, 22.176], [3.573, 3.336, 14.452], [7.798, 1.34, 17.787], [9.434, 9.246, 19.428], [3.962, 6.13, 17.579], [8.065, 10.413, 21.693], [5.857, 2.567, 18.215], [6.315, 5.199, 23.65], [4.454, 8.544, 18.683], [4.674, 0.888, 17.934], [2.807, 0.581, 19.985], [1.064, 10.414, 21.689], [8.115, 0.313, 19.52], [9.819, 8.01, 23.699], [0.895, 10.493, 19.463], [4.57, 9.159, 23.274], [1.064, 2.438, 21.882], [9.904, 7.368, 16.553], [2.838, 6.156, 20.019], [6.258, 1.339, 19.997], [9.745, 6.485, 20.094], [6.317, 6.572, 22.177], [4.566, 2.44, 21.884], [9.815, 6.574, 22.175], [6.316, 10.449, 23.652], [2.817, 10.452, 23.642], [0.994, 3.719, 16.202], [2.814, 2.761, 23.697], [5.449, 1.215, 13.907], [4.684, 5.416, 19.41], [5.496, 2.53, 16.198], [9.816, 2.76, 23.7], [7.456, 3.865, 14.719], [5.422, 5.138, 15.35], [5.648, 3.618, 14.387], [8.438, 4.431, 19.546], [7.597, 10.224, 14.045], [8.804, 4.01, 17.115], [7.563, 7.892, 13.921], [3.205, 4.064, 16.563], [4.581, 7.791, 16.998], [10.351, 2.95, 17.264], [0.392, 3.808, 18.931], [6.232, 10.037, 16.287], [6.22, 7.274, 16.407], [1.073, 2.605, 13.71], [9.519, 1.838, 15.411], [9.621, 4.464, 14.085], [8.816, 6.32, 15.281], [0.958, 8.164, 15.303], [9.573, 8.5, 13.04], [0.736, 8.75, 13.449], [0.586, 0.017, 14.645]]}, "structure_after_r2SCAN": {"cell_angstrom": [10.5, 10.5, 29.0], "elements": "Si Si Si O O O O O Si O O O O O O O O O Si O Si O O O Si O O O O O Si O Si O O Si Si O Si Si Si O O O Si O O O Si O O Si O Si Si O O O O O O O O Si O O O Si Si O Si Si Hf O O Hf Hf O Hf O O O O O O Hf O Hf O Hf Hf O O Hf Hf O O O O Hf O O Hf O O O O Hf Hf Hf O Hf O O O O O Hf O O O O O Hf O Hf Hf O Hf O O O Hf O Hf O O O O O Hf O O O O Nb Na O O Na Na Nb Nb O O O O O Na O O O Nb O", "tags": "10100011001001011011010010101011010110001111011001101101000110010101100012212221222112122222121212221112112111221111212111212122111122222121112111111111111111111111", "positions_angstrom": [[5.152, 9.53, 10.61], [5.356, 6.507, 5.916], [5.561, 1.56, 9.208], [4.18, 5.397, 5.755], [1.628, 4.806, 5.683], [1.114, 8.47, 7.85], [4.967, 2.385, 10.42], [5.413, 4.041, 12.439], [8.049, 5.33, 6.128], [6.78, 2.412, 8.581], [9.687, 1.127, 12.76], [6.089, 2.103, 6.064], [2.906, 4.525, 7.979], [3.01, 3.105, 11.819], [0.042, 10.028, 6.051], [8.783, 3.317, 11.659], [3.549, 9.124, 15.866], [6.75, 5.894, 5.322], [3.077, 5.538, 9.249], [5.723, 9.618, 12.143], [1.043, 8.726, 6.258], [5.411, 8.091, 9.882], [2.514, 9.02, 5.698], [9.442, 9.755, 8.384], [0.354, 1.782, 9.556], [4.476, 9.098, 7.602], [3.558, 9.806, 10.52], [7.927, 3.803, 6.636], [1.835, 10.116, 12.449], [8.487, 1.21, 6.833], [9.725, 4.239, 10.733], [1.67, 1.132, 10.216], [0.017, 8.71, 9.008], [10.327, 5.328, 11.775], [3.513, 2.834, 6.042], [-0.001, 1.469, 14.102], [8.754, 1.689, 11.598], [0.571, 7.324, 5.597], [4.574, 1.642, 6.415], [4.758, 7.742, 8.436], [4.42, 3.654, 11.218], [9.438, 1.24, 10.197], [5.98, 0.1, 9.73], [2.694, 1.066, 15.934], [0.358, 5.767, 6.036], [0.352, 3.361, 9.949], [0.877, 9.192, 10.27], [5.62, 6.753, 7.498], [9.351, 6.058, 8.562], [1.869, 5.704, 10.323], [8.841, 4.958, 9.607], [4.083, 9.208, 6.021], [4.266, 4.918, 10.188], [1.375, 5.865, 11.863], [9.804, 0.37, 7.255], [9.704, 7.381, 9.404], [4.896, 7.964, 5.297], [0.142, 5.61, 7.657], [4.504, 1.344, 8.02], [7.237, 1.246, 11.841], [1.981, 5.004, 13.096], [0.369, 1.413, 7.96], [4.37, 0.25, 5.597], [2.416, 3.442, 13.297], [9.456, 5.36, 5.301], [1.563, 7.36, 12.385], [3.315, 7.041, 8.602], [2.023, 10.191, 10.861], [6.484, 0.342, 12.967], [8.207, 6.273, 7.448], [3.06, 4.377, 6.356], [7.349, 2.369, 7.044], [4.597, 0.685, 15.743], [9.775, 5.221, 23.559], [6.278, 8.028, 23.614], [8.007, 7.704, 19.456], [1.028, 9.179, 23.183], [9.777, 10.471, 23.56], [8.025, 3.929, 23.188], [9.766, 1.3, 19.994], [1.027, 7.709, 21.793], [1.025, 5.185, 21.601], [2.775, 5.222, 23.554], [0.686, 6.42, 17.579], [6.327, 6.534, 19.952], [2.777, 1.346, 22.084], [9.179, 9.302, 16.441], [8.029, 9.178, 23.188], [6.274, 2.779, 23.615], [6.276, 1.342, 22.09], [1.026, 3.929, 23.183], [8.024, 2.458, 21.801], [6.42, 4.563, 18.048], [2.777, 6.595, 22.085], [7.307, 5.39, 16.326], [4.535, 10.435, 21.602], [6.73, 9.311, 19.412], [2.778, 8.031, 23.61], [4.532, 5.186, 21.603], [4.527, 3.929, 23.185], [1.483, 9.181, 18.115], [0.519, 1.055, 17.59], [4.659, 10.326, 19.483], [8.027, 7.708, 21.799], [4.273, 3.566, 18.948], [8.295, 6.794, 17.736], [8.026, 5.182, 21.604], [1.58, 10.033, 16.333], [0.927, 5.672, 19.344], [8.02, 0.239, 15.926], [4.529, 7.71, 21.796], [9.774, 1.343, 22.087], [3.558, 3.313, 14.396], [7.757, 1.359, 17.699], [9.391, 9.272, 19.349], [3.969, 6.188, 17.487], [8.026, 10.433, 21.605], [5.818, 2.591, 18.13], [6.276, 5.219, 23.562], [4.424, 8.587, 18.576], [4.656, 0.908, 17.843], [2.773, 0.607, 19.896], [1.025, 10.434, 21.601], [8.073, 0.338, 19.444], [9.78, 8.031, 23.611], [0.854, 10.538, 19.376], [4.53, 9.179, 23.185], [1.024, 2.458, 21.794], [9.873, 7.385, 16.485], [2.81, 6.194, 19.925], [6.218, 1.375, 19.911], [9.708, 6.508, 20.004], [6.278, 6.593, 22.088], [4.527, 2.46, 21.795], [9.776, 6.594, 22.086], [6.277, 10.469, 23.564], [2.778, 10.472, 23.553], [0.953, 3.75, 16.105], [2.775, 2.781, 23.609], [5.418, 1.232, 13.826], [4.65, 5.45, 19.319], [5.482, 2.538, 16.119], [9.777, 2.781, 23.612], [7.432, 3.882, 14.659], [5.382, 5.148, 15.299], [5.63, 3.634, 14.333], [8.417, 4.463, 19.457], [7.594, 10.269, 13.975], [8.787, 4.032, 17.042], [7.612, 7.946, 13.87], [3.165, 4.161, 16.469], [4.58, 7.843, 16.887], [10.335, 2.983, 17.192], [0.406, 3.831, 18.847], [6.19, 10.048, 16.183], [6.216, 7.304, 16.294], [1.05, 2.615, 13.632], [9.49, 1.864, 15.326], [9.616, 4.454, 14.07], [8.813, 6.325, 15.209], [0.911, 8.179, 15.236], [9.589, 8.542, 12.923], [0.736, 8.775, 13.39], [0.574, 0.04, 14.58]]}, "run_times": ["melt and quench of 2 cells with the learned potential PET-MAD, 64 runs (164 atoms): 2,143 to 8,063 s each on 4 vCPUs (AMD EPYC, Intel Xeon).", "r²SCAN relaxation, 127 runs (164 atoms): 98 to 1,112 s each on 16 vCPUs (AMD EPYC, Intel Xeon).", "HSE06 single point, 3 runs (164 atoms): 463 to 929 s each on 16 vCPUs (AMD EPYC, Intel Xeon)."]}